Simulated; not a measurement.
{"reaction": "Ge(dmae)2 → Ge(dmae) + dmae", "what": "Loss of dmae from bis(2-dimethylaminoethoxo)germanium as a radical, in the gas", "ligands": {"dmae": "2-dimethylaminoethoxo"}, "about": "Each species is calculated as one uncharged molecule in vacuum, in its lowest form found, whatever its form in a real solid, liquid or vapour. Molecules are chosen to fill series, and some have never been made.", "series": ["Loss of dmae from M(dmae)2 as a radical, in the gas", "Loss of X from GeX2 as a radical, in the gas"], "method": {"program": "The DFT code, in Gaussian basis sets, with all electrons and scalar relativity (X2C).", "structures": "Shapes, conformers and spins were searched with the learned potential OrbMol-v2. The lowest few of each spin were then relaxed in PBE0-D3(BJ), which also gave the harmonic vibrations. That used x2c-TZVPPall on C and H, and the energies' basis on other atoms.", "energies": "Single points on those structures, each with a search for lower electronic states, in x2c-TZVPPall (quadruple zeta from K on) with added diffuse functions, and with no counterpoise correction. Open shells are unrestricted, and so is a singlet where that lowers it. Each species has the spin that is lowest in ωB97M-V, which is the main method. ωB97M(2) is a double hybrid.", "CCSD(T)": "On restricted Hartree–Fock orbitals, in x2c-TZVPPall, plus MP2's change on going to x2c-QZVPPall with added diffuse functions. Hf to Hg instead have cc-pwCVTZ-PP and cc-pwCVQZ-PP, with core potentials. The valence is correlated, with any shells just under it, and the rest is frozen. It isn't extrapolated to a complete basis.", "thermal_terms": "An ideal gas at 1 bar, of rigid rotors with PBE0-D3(BJ)'s unscaled harmonic vibrations. The entropy of modes under about 100 cm⁻¹ is damped by Grimme's formula. Only one conformer counts, so entropies and free energies of floppy molecules are rough. All the methods share these terms, and the spin–orbit shift.", "charges_and_bond_orders": "Intrinsic charges and spin populations come from the DFT code's own form of intrinsic atomic orbitals, and bond orders are Wiberg–Mayer indices in similar orbitals.", "spin_orbit_coupling": "Only degenerate radicals' first-order lowering is counted, from their PBE0 orbitals, or for a free atom from the DFT code's built-in PBE atom."}, "check_against_measurements": "This reaction counts as unchecked, as the check had too few cases like it. On 36 measured main-group bond enthalpies (nearly all to H, halogens or alkyls, and none of them to Ga or In), ωB97M-V is off by a mean of 10 kJ/mol (3.1%), and passes the marks that were set beforehand.", "check_of_the_search": "Of 139 random reactions that were searched again, with 2.5 times the effort and other random starts, 0 of 263 species and 2 of 32 saddles came out over 4 kJ/mol lower. The largest fall in a barrier was 41 kJ/mol (13%). The reaction enthalpies moved by a mean of 0.1 kJ/mol (0.04%). That leaves out 1 whose repeat hadn't ended.", "products_less_reactants": {"enthalpy_at_298_K_kJ_per_mol": {"ωB97M-V": 400.6, "PBE0-D3(BJ)": 369.5, "r²SCAN-D4": 358.7, "ωB97M(2)": 407.7, "CCSD(T)": 408.9}, "agreement": "The 5 values agree on its sign. They span 50 kJ/mol, or 13% of ωB97M-V's.", "its_parts_kJ_per_mol": {"ωB97M-V electronic energy": 412.0, "spin–orbit shift": 0.0, "PBE0-D3(BJ) zero-point energy": -12.1, "heating to 298 K": 0.6}, "PBE0-D3(BJ)_entropy_at_298_K_J_per_mol_K": 220, "ωB97M-V_Gibbs_energy_at_1_bar_kJ_per_mol": {"298 K": 335, "500 K": 289, "700 K": 243}, "D3(BJ)_dispersion's_part_of_PBE0's_value_kJ_per_mol": 19.8}, "the_broken_bond_in_PBE0-D3(BJ)": {"ligand": "dmae", "binds": "by 2 of its 2 possible donor atoms", "distances_Å": {"Ge–O": 1.871, "Ge–N": 2.396}, "sum_of_those_bonds'_orders": 1.0, "ligand's_intrinsic_charge_e": -0.33, "ligand's_Bader_charge_e": -0.62, "electronic_energy_to_part_the_unrelaxed_fragments_kJ_per_mol": 421, "their_relaxation_afterwards_kJ_per_mol": {"the rest": -10, "the ligand": -31}}, "ceilings_on_the_rate": {"method": "A rough ceiling, as no path was searched: the equilibrium constant, times the rate at which the two products would rejoin if every collision of hard spheres 5 Å across did so, and at most kT/h. A barrier to rejoining, a change of spin or the need to line up makes the real rate lower, perhaps by powers of ten. It's the forward rate alone, in the high-pressure limit, so a small molecule at a reactor's pressure can be far slower, and a surface far faster. The rates aren't checked against measurements, and an error of 10 kJ/mol changes one 8-fold at 300 °C. The methods share their entropies, whose error can be tenfold too, and isn't in the spread.", "200 °C": {"log10_of_the_rate_per_s": {"ωB97M-V": -22.9, "PBE0-D3(BJ)": -19.4, "r²SCAN-D4": -18.2, "ωB97M(2)": -23.6, "CCSD(T)": -23.8}, "spread_across_methods_in_powers_of_ten": 5.5, "in_ωB97M-V": {"set_by": "the products' parting", "ΔH_kJ_per_mol": 399, "log10_of_the_prefactor_of_exp(−ΔH/RT)_per_s": 21.2}}, "300 °C": {"log10_of_the_rate_per_s": {"ωB97M-V": -15.1, "PBE0-D3(BJ)": -12.3, "r²SCAN-D4": -11.3, "ωB97M(2)": -15.8, "CCSD(T)": -15.9}, "spread_across_methods_in_powers_of_ten": 4.6, "in_ωB97M-V": {"set_by": "the products' parting", "ΔH_kJ_per_mol": 398, "log10_of_the_prefactor_of_exp(−ΔH/RT)_per_s": 21.1}}, "400 °C": {"log10_of_the_rate_per_s": {"ωB97M-V": -9.7, "PBE0-D3(BJ)": -7.3, "r²SCAN-D4": -6.4, "ωB97M(2)": -10.2, "CCSD(T)": -10.3}, "spread_across_methods_in_powers_of_ten": 3.9, "in_ωB97M-V": {"set_by": "the products' parting", "ΔH_kJ_per_mol": 397, "log10_of_the_prefactor_of_exp(−ΔH/RT)_per_s": 21.1}}}, "species": [{"species": "Ge(dmae)2", "name": "bis(2-dimethylaminoethoxo)germanium", "formula": "C8H20GeN2O2", "spin": "singlet", "spins_tried": ["singlet", "triplet"], "starts_relaxed": {"by the learned potential": 38, "by DFT, until clearly higher": 6}, "in_PBE0-D3(BJ)": {"bonds_to_the_centre": [{"ligand": "dmae", "count": 2, "binds": "by 2 of its 2 possible donor atoms", "distances_Å": {"Ge–O": 1.871, "Ge–N": 2.396}, "sum_of_those_bonds'_orders": 1.0, "ligand's_intrinsic_charge_e": -0.33}], "angles_degrees": {"N–Ge–N": [152], "N–Ge–O": [79, 83], "O–Ge–O": [99]}, "centre's_charge_e": {"intrinsic": 0.66, "Bader": 1.25}, "dipole_moment_D": 0.2, "highest_filled_level_eV": -5.41, "orbital_gap_eV": 5.22, "zero_point_energy_kJ_per_mol": 761.0, "entropy_at_298_K_J_per_mol_K": 519, "strongest_harmonic_infrared_bands_[cm⁻¹,km/mol]": [[1150, 350], [2961, 169], [2991, 233], [3001, 348], [3009, 140]], "atoms_Å": "Ge 0.000 0.000 0.000; O 1.683 0.706 -0.412; C 2.654 -0.083 -1.015; C 2.034 -1.214 -1.818; N 1.042 -1.908 -1.008; C 0.139 -2.711 -1.813; C 1.636 -2.693 0.059; H 3.352 -0.492 -0.267; H 3.264 0.525 -1.697; H 1.503 -0.792 -2.673; H 2.807 -1.905 -2.188; H -0.623 -3.154 -1.171; H 0.672 -3.520 -2.331; H -0.355 -2.067 -2.538; H 2.243 -2.058 0.703; H 0.844 -3.130 0.668; H 2.266 -3.501 -0.337; O -0.789 0.155 -1.689; C -1.328 1.365 -2.111; C -0.662 2.542 -1.418; N -0.623 2.310 0.020; C -1.933 2.400 0.640; C 0.337 3.169 0.689; H -1.188 1.483 -3.194; H -2.416 1.395 -1.940; H 0.374 2.611 -1.753; H -1.176 3.484 -1.660; H -2.356 3.409 0.547; H -1.847 2.149 1.698; H -2.618 1.688 0.181; H 0.378 2.910 1.748; H 1.322 3.002 0.257; H 0.061 4.229 0.599"}}, {"species": "Ge(dmae)", "name": "(2-dimethylaminoethoxo)germanium", "formula": "C4H10GeNO", "spin": "doublet", "⟨S²⟩_in_ωB97M-V": 0.753, "spins_tried": ["doublet", "quartet"], "starts_relaxed": {"by the learned potential": 50, "by DFT, until clearly higher": 4}, "in_PBE0-D3(BJ)": {"bonds_to_the_centre": [{"ligand": "dmae", "count": 1, "binds": "by 2 of its 2 possible donor atoms", "distances_Å": {"Ge–O": 1.847, "Ge–N": 2.234}, "sum_of_those_bonds'_orders": 1.28, "ligand's_intrinsic_charge_e": -0.21}], "angles_degrees": {"N–Ge–O": [83]}, "centre's_charge_e": {"intrinsic": 0.21, "Bader": 0.58}, "centre's_intrinsic_spin_population": 0.93, "dipole_moment_D": 5.06, "highest_filled_level_eV": -3.68, "orbital_gap_eV": 2.95, "zero_point_energy_kJ_per_mol": 380.6, "entropy_at_298_K_J_per_mol_K": 384, "strongest_harmonic_infrared_bands_[cm⁻¹,km/mol]": [[555, 68], [1135, 130], [2957, 75], [3018, 56], [3045, 75]], "atoms_Å": "Ge 0.000 0.000 0.000; O 0.707 0.691 -1.560; C 2.038 0.358 -1.777; C 2.814 0.601 -0.494; N 2.147 -0.110 0.608; C 2.560 -1.511 0.668; C 2.371 0.538 1.897; H 2.458 0.981 -2.574; H 2.149 -0.692 -2.096; H 2.776 1.668 -0.269; H 3.864 0.293 -0.570; H 2.406 -1.984 -0.300; H 1.951 -2.038 1.402; H 3.618 -1.590 0.949; H 3.434 0.528 2.165; H 1.811 0.010 2.670; H 2.015 1.565 1.853"}}, {"species": "dmae", "name": "2-dimethylaminoethoxyl radical", "formula": "C4H10NO", "smiles": "CN(C)CC[O]", "spin": "doublet", "⟨S²⟩_in_ωB97M-V": 0.758}], "run_times": ["search over shapes, conformers and spins, with the learned potential OrbMol-v2, 3 runs (16 to 33 atoms): 62 to 346 s each on 4 vCPUs (AMD EPYC).", "PBE0-D3(BJ) relaxations and vibrations, in the DFT code (33 atoms): 767 s on 16 vCPUs (Intel Xeon).", "single points in four functionals, with PBE0's charges and bond orders, in the DFT code (33 atoms): 216 s on 16 vCPUs (AMD EPYC).", "PBE0-D3(BJ) relaxations and vibrations, in the DFT code (17 atoms): 468 s on 8 vCPUs (AMD EPYC).", "single points in four functionals, with PBE0's charges and bond orders, in the DFT code (17 atoms): 143 s on 8 vCPUs (AMD EPYC).", "PBE0-D3(BJ) relaxations and vibrations, in the DFT code (16 atoms): 90 s on 4 vCPUs (AMD EPYC).", "single points in four functionals, with PBE0's charges and bond orders, in the DFT code (16 atoms): 119 s on 4 vCPUs (AMD EPYC).", "CCSD(T) in a triple-zeta basis, and MP2 in a quadruple-zeta one, in the DFT code (33 atoms): 57 s on one H200.", "CCSD(T) in a triple-zeta basis, and MP2 in a quadruple-zeta one, in the DFT code, in which at least one calculation stopped for want of memory (17 atoms): 220 s on 16 vCPUs (Intel Xeon).", "CCSD(T) in a triple-zeta basis, and MP2 in a quadruple-zeta one, in the DFT code (17 atoms): 734 s on 32 vCPUs (Intel Xeon).", "CCSD(T) in a triple-zeta basis, and MP2 in a quadruple-zeta one, in the DFT code (16 atoms): 837 s on 16 vCPUs (AMD EPYC).", "PBE0-D3(BJ) single points of the two unrelaxed fragments, in the DFT code (17 atoms): 22 s on 8 vCPUs (AMD EPYC)."]}